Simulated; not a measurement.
{"formula": "Sc11Nb3O24", "space_group": "P1", "property": "band gap under pressure", "method": {"name": "r²SCAN, from cells of slightly less and more volume with the shape and atoms relaxed, at 0 K", "program": "dft", "known_error": "In our tests of r²SCAN on nine mostly stiff crystals without moments, the gap's dE/d ln V was on average 1.0 eV from the measured one and its dE/dP 7 meV per GPa, though a soft crystal's error per GPa can be many times that."}, "notes": ["The remaining notes are on the crystal's structure and ground state.", "In a wide-gap oxide of Ti, V, Nb, Ta, Mo or W, the gap in r²SCAN is typically 0 to 15% below the measured edge of absorption, by our tests."], "caution": "Some of these results are doubtful; see the notes after them.", "structure": {"cell": {"a": 6.071, "b": 6.115, "c": 23.563, "alpha": 92.93, "beta": 92.93, "gamma": 99.26}, "sites": [["Sc", "1a", 0, 0, 0], ["Sc", "1a", 0.0055, 0.8263, 0.1546], ["Sc", "1a", 0.0232, 0.6618, 0.3032], ["Sc", "1a", 0.0427, 0.3941, 0.5692], ["Sc", "1a", 0.0479, 0.1536, 0.8674], ["Sc", "1a", 0.2276, 0.7498, 0.687], ["Sc", "1a", 0.234, 0.5146, 0.9823], ["Sc", "1a", 0.2733, 0.8998, 0.5533], ["Sc", "1a", 0.2733, 0.4138, 0.1175], ["Sc", "1a", 0.3013, 0.6387, 0.8267], ["Sc", "1a", 0.477, 0.0064, 0.9364], ["Sc", "1a", 0.4869, 0.7766, 0.2312], ["Sc", "1a", 0.5118, 0.5088, 0.4986], ["Sc", "1a", 0.5145, 0.1569, 0.8043], ["Sc", "1a", 0.5517, 0.6571, 0.3664], ["Sc", "1a", 0.7315, 0.2608, 0.1857], ["Sc", "1a", 0.7381, 0.0229, 0.4815], ["Sc", "1a", 0.7719, 0.4114, 0.0548], ["Sc", "1a", 0.8048, 0.1451, 0.326], ["Sc", "1a", 0.8108, 0.91, 0.6149], ["Sc", "1a", 0.9805, 0.5099, 0.4354], ["Sc", "1a", 0.9827, 0.2716, 0.7312], ["Nb", "1a", 0.2561, 0.2452, 0.2491], ["Nb", "1a", 0.2724, 0.0849, 0.404], ["Nb", "1a", 0.5113, 0.3189, 0.6517], ["Nb", "1a", 0.5437, 0.8928, 0.0755], ["Nb", "1a", 0.7535, 0.7491, 0.7492], ["Nb", "1a", 0.7675, 0.5817, 0.9041], ["O", "1a", 0.0245, 0.6197, 0.7584], ["O", "1a", 0.0499, 0.5076, 0.8791], ["O", "1a", 0.0536, 0.7042, 0.608], ["O", "1a", 0.0845, 0.3039, 0.0453], ["O", "1a", 0.1282, 0.1694, 0.172], ["O", "1a", 0.1532, 0.1177, 0.3217], ["O", "1a", 0.1628, 0.7614, 0.3865], ["O", "1a", 0.1593, 0.8335, 0.2342], ["O", "1a", 0.1938, 0.6028, 0.5061], ["O", "1a", 0.2252, 0.2024, 0.946], ["O", "1a", 0.2327, 0.407, 0.6796], ["O", "1a", 0.2357, 0.3003, 0.7982], ["O", "1a", 0.2945, 0.865, 0.0103], ["O", "1a", 0.2966, 0.9541, 0.8564], ["O", "1a", 0.3054, 0.7625, 0.1238], ["O", "1a", 0.3386, 0.536, 0.2941], ["O", "1a", 0.3734, 0.4078, 0.4135], ["O", "1a", 0.388, 0.0683, 0.4811], ["O", "1a", 0.4028, 0.0089, 0.6422], ["O", "1a", 0.4027, 0.3687, 0.5769], ["O", "1a", 0.4438, 0.8414, 0.7572], ["O", "1a", 0.4663, 0.6496, 0.9218], ["O", "1a", 0.4731, 0.4564, 0.1962], ["O", "1a", 0.4883, 0.555, 0.0481], ["O", "1a", 0.5304, 0.1952, 0.1043], ["O", "1a", 0.5327, 0.1291, 0.2585], ["O", "1a", 0.5559, 0.0115, 0.3788], ["O", "1a", 0.5919, 0.8156, 0.5481], ["O", "1a", 0.6299, 0.6677, 0.6707], ["O", "1a", 0.6456, 0.3273, 0.7331], ["O", "1a", 0.6525, 0.6142, 0.822], ["O", "1a", 0.6539, 0.2591, 0.8876], ["O", "1a", 0.6823, 0.0989, 0.0081], ["O", "1a", 0.6976, 0.9175, 0.1693], ["O", "1a", 0.7291, 0.71, 0.446], ["O", "1a", 0.7413, 0.8057, 0.296], ["O", "1a", 0.791, 0.3635, 0.505], ["O", "1a", 0.8019, 0.4606, 0.3561], ["O", "1a", 0.8102, 0.2613, 0.632], ["O", "1a", 0.8316, 0.0376, 0.7946], ["O", "1a", 0.852, 0.8461, 0.0719], ["O", "1a", 0.8632, 0.9067, 0.9145], ["O", "1a", 0.8897, 0.568, 0.9808], ["O", "1a", 0.9134, 0.488, 0.1365], ["O", "1a", 0.9455, 0.3479, 0.2563], ["O", "1a", 0.9725, 0.1528, 0.421], ["O", "1a", 0.9734, 0.9499, 0.6994], ["O", "1a", 0.998, 0.0534, 0.5482]], "relaxed_in": "r²SCAN", "starting_structure": "a calculated one from the Materials Project"}, "values": {"gap_slope_with_pressure_meV_per_GPa": -2.0, "gap_slope_with_log_volume_eV": 0.36, "least_direct_gap_slope_with_log_volume_eV": 0.45, "hydrostatic_bulk_modulus_GPa": 182}, "ground_state": {"method": "r²SCAN", "program": "dft", "energy_above_hull_meV_per_atom": 12, "band_gap_eV": 3.47, "magnetic_order": "none"}, "notes_on_the_results": {"notes": ["With 2% less and more volume (steps of 0.02 in ln V), and the shape and atoms relaxed, the pressure changes by +3.84 and −3.43 GPa, which is a bulk modulus of 182 GPa. Each 1% of volume changes a by 0.27%, b by 0.46% and c by 0.28%, and the angles too.", "The r²SCAN gap changes by −7 meV when squeezed and by +8 meV when stretched, so dE/d ln V is 0.36 eV and dE/dP is −2.0 meV per GPa.", "The least direct gap changes by −5 meV when squeezed and by +13 meV when stretched, so its dE/d ln V is 0.45 eV and its dE/dP is −2.5 meV per GPa. The two sides differ, so that slope is rough.", "A slope of under 1 eV in the volume is within the method's error, so even its sign is unsure."]}, "run_times": {"this_property": ["r²SCAN relaxation in a fixed cell, 11 runs (76 atoms, 50 k-points): from 4.7 min (4 steps) to 13 min (8 steps) on 16 vCPUs (Intel Xeon), summing to 92 min.", "r²SCAN single point with band energies, 3 runs (76 atoms, 16 k-points): from 2.3 min to 2.5 min (both of those: bands at 40 k-points) on 16 vCPUs (Intel Xeon), summing to 7.2 min.", "Together these used 26 vCPU-hours."]}}